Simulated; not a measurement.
{"formula": "La3YO6", "space_group": "Ia-3", "property": "point defect", "of": {"defect": "Y vacancy"}, "method": {"name": "r²SCAN supercell at one k-point, searched from several starting structures in PBEsol, corrected for its size, and set against HSE06's band edges", "program": "VASP 6.6.1, with our DFT code for the band edges and the permittivity, and pydefect 0.10.1 for the correction"}, "notes": ["Only the nearest neighbours are listed, so longer bonds may be left out.", "The remaining notes are on the crystal's structure and ground state.", "The gap in r²SCAN is typically 20 to 30% too narrow, by our tests."], "caution": "Some of these results are doubtful; see the notes after them.", "structure": {"cell": {"a": 11.192}, "sites": [["La", "24d", 0.2815, 0, 0.25], ["Y", "8a", 0, 0, 0], ["O", "48e", 0.0954, 0.1343, 0.6266]], "relaxed_in": "r²SCAN", "starting_structure": "an ordered model of a disordered alloy, made by putting other elements into a structure from the Materials Project or the Crystallography Open Database and relaxing it with the learned potential PET-OMat"}, "values": {"stable_charges": null, "transition_levels": null, "formation_energy_with_fermi_level_at_valence_band_top_eV": null, "formation_energy_with_fermi_level_in_mid_gap_eV": null}, "ground_state": {"method": "r²SCAN", "program": "our DFT code", "energy_above_hull_meV_per_atom": 23, "magnetic_order": "none"}, "notes_on_the_results": {"notes": ["Charges from +3 to −3 were calculated, in a supercell of 80 atoms whose images lie 11.2 Å apart. There, at one mean-value k-point, away from Γ, VASP relaxed 36 defect structures with PBEsol, and then, with r²SCAN, the best at each charge that the defect held. A relaxation stops, often at its first step in the second functional, once it is predicted to gain under 4 meV more in the first or 8 meV in the second, and that gain is counted. One that runs out of steps may have up to 50 meV left. The size correction (after Kumagai and Oba) uses a static permittivity of 16.4.", "The band edges are HSE06's, by our DFT code, 4.5 eV apart. Aligned by the mean electrostatic potential, HSE06's valence-band top lies 0.69 eV below r²SCAN's, and its conduction-band bottom 0.33 eV above r²SCAN's, whose gap is 3.50 eV with the supercell's settings. Unless it is said below, a deep level stays put while those edges move, so its depth changes by that edge's shift.", "The defect's levels aren't settled, since at a charge of +2 a run didn't finish or didn't settle.", "The study goes on without counting those runs of the defect, so none of the numbers below is settled. As the Fermi level rises through the gap, the defect's charge goes from +3 to +2, then +1, then 0, then −2, then −3. (+3/+2) lies 0.24 eV above the valence-band top and 4.28 eV below the conduction-band bottom. (+2/+1) lies 0.57 eV above the valence-band top and 3.95 eV below the conduction-band bottom. (+1/0) lies 0.73 eV above the valence-band top and 3.79 eV below the conduction-band bottom. (0/−2) lies 1.11 eV above the valence-band top and 3.41 eV below the conduction-band bottom. It takes more than one electron at once (negative U), and there the charge −1 lies 0.29 eV higher. (−2/−3) lies 1.20 eV above the valence-band top and 3.32 eV below the conduction-band bottom: its hole traps itself on a pair of O that were 2.91 Å apart. That comes from the closed shell's own orbital, counted from the band edge, which avoids the self-interaction that spreads such a carrier. This level moves with that edge, so HSE06's shift is no part of its depth.", "At a charge of −3, its 6 nearest O (at first 2.33 Å away) move about 0.6 Å outwards. At a charge of 0, with one unpaired electron and 91% of the atoms' spin on two O, one O atom nearby moves 1.2 Å towards the site, and then has 1 O at 1.35 Å, while 3 other O atoms move 0.6 to 0.7 Å away from the site. At a charge of +1, one O atom nearby moves 1.6 Å towards the site, and then has 2 O at 1.47 Å. At a charge of +2, with one unpaired electron and 87% of the atoms' spin on three O, one O atom nearby moves 1.7 Å towards the site, and then has 2 O at 1.37 Å. At a charge of +3, one O atom nearby moves 2.7 Å, and then has 1 O at 1.39 Å, while 2 other O atoms move 1.6 to 2.4 Å, and 4 atoms have between them formed 2 O–O bonds of 1.39 Å. At a charge of −2 the defect has the trapped hole. It is shared by two O, which close from 2.91 to 2.48 Å and hold 44% and 35% of its orbital.", "Formation energy, not settled: 1.79 eV with the Fermi level in mid-gap (3.60 eV at the valence-band top and −5.00 eV at the conduction-band bottom), under the conditions of growth that favour the defect most, with a chemical potential, counted from the element at 0 K, of −8.03 eV for Y, in equilibrium with O₂ gas at 1000 K and 1 bar and solid Y₂O₃ from the Materials Project. Under the conditions that favour it least, it costs 7.56 eV more. Where the energy is below zero, the defect would form until it had moved the Fermi level. These energies put the crystal 23 meV per atom above its competing phases of other formulas, which is within the functional's error, so it is taken as level with them, which narrows the chemical potentials' range or fixes them.", "At a charge of 0 the defect can capture an electron from the conduction-band bottom, which frees 3.12 eV. Its luminescence isn't settled, since its levels aren't, so these numbers are only for information. The atoms then move, by 4.1 amu^½ Å in mass-weighted distance, and give 1.29 eV to phonons, so the emission peaks at 1.83 eV. Of that relaxation, 0.31 eV is the correction for the cell's size, mostly for the ions' polarisation beyond it. The motion and its forces are only those within the cell. By the forces that set off that motion, the phonons' mean energy is 81 meV, and so the Huang–Rhys factor is 16. That makes the band 0.76 eV wide at half its height in the cold, and 0.80 eV at 300 K. The two states' parabolas cross 0.65 eV up, which is the classical barrier to capture without light. Any error in HSE06's gap passes into these energies. This capture is at the level (0/−1), 1.40 eV above the valence-band top and 3.12 eV below the conduction-band bottom. That isn't among the levels above, since the state at a charge of −1 misses being stable by 0.29 eV where it comes nearest. In that state, its 6 nearest O (at first 2.33 Å away) move by up to 0.7 Å outwards and 0.5 Å inwards, and two O have formed a bond of 1.52 Å.", "At a charge of +2 at least one starting structure didn't settle, or rearranged the whole cell, and is left out. At a charge of −1 or above, the vacancy's holes can bond the anions around it in many ways. So further starting structures brought those anions together, or moved one towards the empty site. The most promising new structures, if any, were also relaxed in r²SCAN, and count where it finds them clearly lower. A still lower one isn't ruled out. Much of the conduction-band bottom lies on La, whose 4f levels r²SCAN misplaces, so the defect's levels are less sure than usual. That near the valence-band top, and at so high a charge, (+3/+2) may not lie in the gap at all, given the error of the correction for the cell's size.", "The remaining notes are on the crystal's structure and ground state.", "Another structure of this formula, one built by analogy in space group R-3, lies 20 meV per atom below the crystal."], "on_the_method": {"known_error": "This sort of defect wasn't checked systematically, but donors' levels deeper than 0.1 eV were 0.4 eV from measured ones on average, and anion vacancies' 0.6 eV; formation energies were 0.5 eV off for Schottky and Frenkel pairs, nearly all in halides, and a like calculation of neutral oxygen vacancies was 0.8 eV off."}}, "run_times": {"this_property": ["Our DFT code, r²SCAN single point (40 atoms, 3×3×3 k-mesh): 16 s on 4 vCPUs (AMD EPYC).", "Our DFT code, HSE06 single point with band energies (40 atoms, 2×2×2 k-mesh, bands at 1 k-point): 2.9 min on 16 vCPUs (AMD EPYC).", "Our DFT code, r²SCAN single point with band energies (40 atoms, 3×3×3 k-mesh, bands at 4 k-points): 8 s on 16 vCPUs (AMD EPYC).", "Our DFT code, r²SCAN DFPT Γ-point phonons, permittivity and Born charges with their ground state (40 atoms, 3×3×3 k-mesh, further k-points of its own for the field's response): 2.1 min on 16 vCPUs (AMD EPYC).", "pydefect, finite-size charge corrections, 44 runs: 2 to 5 s each on 4 vCPUs (AMD EPYC), summing to 2.0 min.", "Its runs, timed or not, include those on the perfect crystal, and any on an element, but not those behind its hull of competing phases."]}}